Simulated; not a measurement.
{"formula": "ZrP2O7", "space_group": "Pnnm", "property": "phonon spectrum", "method": {"name": "harmonic phonons by finite displacements in r²SCAN", "program": "Our DFT code for the forces and phonopy 4.13 for the interpolation, with our own scripts for the force constants and sums", "known_error": "In our tests of r²SCAN, 11 of 136 crystals with a measured structure had an imaginary mode, and in 7 crystals whose lowest mode was at 20i to 73i cm⁻¹, VASP's lay within 9 cm⁻¹ of it."}, "notes": ["The force constants are from frozen waves at 8 distinct wavevectors, on a superlattice that is at least 10 Å across.", "The LO–TO splitting is from Born charges and ε∞ found by perturbation theory in our DFT code with r²SCAN.", "The zone's boundary is listed only where a wave doubles the cell.", "The dispersion's lines are in the reciprocal axes of the conventional cell, and run from Γ up to the wave that doubles the primitive cell. A point with * is interpolated, which is least sure for the lowest branches, and can make a real mode imaginary. At ζ = 0 the longitudinal modes have their shift for that direction.", "A negative frequency is an imaginary one.", "Wavevectors q are in the reciprocal axes of the conventional cell.", "The remaining notes are on the crystal's structure and ground state.", "A real form can lie above another if it is made at high pressure or temperature. DFT can also misrank two forms, as r²SCAN puts rutile above anatase, and hcp Co above bcc.", "The gap in r²SCAN is typically 20 to 30% too narrow, by our tests."], "caution": "Some of these results are doubtful; see the notes after them.", "structure": {"cell": {"a": 6.797, "b": 8.482, "c": 5.442}, "sites": [["Zr", "2a", 0, 0, 0], ["P", "4g", 0.1889, 0.3932, 0], ["O", "2c", 0, 0.5, 0], ["O", "4g", 0.1189, 0.2242, 0], ["O", "8h", 0.198, 0.933, 0.2691]], "relaxed_in": "r²SCAN", "starting_structure": "a measured one from the Crystallography Open Database"}, "values": {"has_imaginary_modes": true, "most_imaginary_frequency_cm-1": -82, "most_imaginary_at": "q = (1/2, 0, 0)", "highest_frequency_cm-1": 1297, "optical_frequencies_at_gamma_cm-1": [-36, 21, 26, 30, 40, 72, 79, 111, 117, 145, 160, 191, 198, 230, 243, 244, 250, 256, 267, 274, 293, 298, 307, 355, 362, 375, 377, 380, 383, 385, 388, 509, 517, 548, 558, 561, 563, 564, 585, 592, 594, 715, 726, 992, 993, 1087, 1088, 1089, 1090, 1090, 1093, 1098, 1143, 1173, 1181, 1184, 1285], "frequencies_at_zone_boundary_cm-1": {"q = (1/2, 0, 0)": [-82, -82, -23, -23, 17, 17, 100, 100, 101, 101, 173, 173, 174, 174, 194, 194, 207, 207, 229, 229, 268, 268, 283, 283, 332, 332, 335, 335, 382, 382, 386, 386, 406, 406, 537, 537, 546, 546, 573, 573, 578, 578, 579, 579, 722, 722, 1019, 1019, 1087, 1087, 1091, 1091, 1091, 1091, 1147, 1147, 1184, 1184, 1274, 1274], "q = (1/2, 1/2, 0)": [-81, -81, -55, -55, 77, 77, 89, 89, 95, 95, 160, 160, 168, 168, 208, 208, 229, 229, 244, 244, 250, 250, 283, 283, 331, 331, 335, 335, 385, 385, 389, 389, 403, 403, 516, 516, 556, 556, 572, 572, 574, 574, 577, 577, 725, 725, 1022, 1022, 1087, 1087, 1091, 1091, 1093, 1093, 1149, 1149, 1178, 1178, 1276, 1276], "q = (0, 1/2, 1/2)": [-66, -66, 76, 76, 82, 82, 133, 133, 144, 144, 151, 151, 208, 208, 218, 218, 221, 221, 238, 238, 264, 264, 271, 271, 327, 327, 363, 363, 364, 364, 365, 365, 393, 393, 498, 498, 554, 554, 564, 564, 584, 584, 595, 595, 722, 722, 1003, 1003, 1091, 1091, 1092, 1092, 1095, 1095, 1143, 1143, 1176, 1176, 1297, 1297], "q = (1/2, 0, 1/2)": [-61, -61, 2, 2, 77, 77, 123, 123, 140, 140, 147, 147, 156, 156, 216, 216, 240, 240, 241, 241, 267, 267, 279, 279, 301, 301, 331, 331, 364, 364, 387, 387, 393, 393, 525, 525, 540, 540, 574, 574, 577, 577, 604, 604, 718, 718, 990, 990, 1090, 1090, 1095, 1095, 1100, 1100, 1143, 1143, 1184, 1184, 1282, 1282], "q = (0, 0, 1/2)": [-61, -61, 46, 46, 91, 91, 129, 129, 155, 155, 172, 172, 188, 188, 218, 218, 221, 221, 224, 224, 268, 268, 277, 277, 321, 321, 345, 345, 364, 364, 372, 372, 393, 393, 498, 498, 560, 560, 568, 568, 586, 586, 592, 592, 721, 721, 997, 997, 1090, 1090, 1094, 1094, 1095, 1095, 1146, 1146, 1177, 1177, 1294, 1294], "q = (0, 1/2, 0)": [-56, -56, -20, -20, 48, 48, 65, 65, 84, 84, 159, 159, 170, 170, 178, 178, 200, 200, 254, 254, 277, 277, 301, 301, 330, 330, 338, 338, 382, 382, 383, 383, 386, 386, 524, 524, 560, 560, 561, 561, 575, 575, 589, 589, 722, 722, 1001, 1001, 1088, 1088, 1090, 1090, 1093, 1093, 1152, 1152, 1184, 1184, 1282, 1282], "q = (1/2, 1/2, 1/2)": [-51, -51, -39, -39, 77, 77, 115, 115, 137, 137, 169, 169, 191, 191, 212, 212, 224, 224, 237, 237, 255, 255, 283, 283, 326, 326, 332, 332, 343, 343, 393, 393, 396, 396, 519, 519, 552, 552, 563, 563, 585, 585, 600, 600, 720, 720, 995, 995, 1091, 1091, 1091, 1091, 1100, 1100, 1142, 1142, 1183, 1183, 1284, 1284]}, "dispersion_cm-1": {"(ζ, 0, 0)": {"ζ = 0": [-36, 0, 0, 0, 21, 26, 30, 40, 72, 79, 111, 117, 145, 164, 191, 198, 230, 243, 244, 250, 256, 267, 274, 298, 307, 355, 361, 362, 377, 380, 383, 385, 388, 397, 517, 544, 548, 558, 561, 563, 564, 585, 594, 599, 715, 726, 993, 1032, 1087, 1088, 1089, 1090, 1090, 1093, 1143, 1171, 1173, 1181, 1266, 1285], "ζ = 1/4*": [-67, -59, -37, -23, 31, 41, 57, 89, 95, 104, 135, 144, 144, 153, 205, 214, 215, 222, 231, 249, 252, 266, 279, 311, 314, 331, 350, 351, 375, 382, 385, 391, 398, 402, 524, 543, 548, 551, 566, 566, 572, 581, 589, 589, 719, 724, 1003, 1029, 1086, 1088, 1089, 1090, 1091, 1092, 1143, 1158, 1181, 1183, 1268, 1281], "ζ = 11/24*": [-82, -80, -26, -17, -11, 27, 94, 100, 101, 108, 166, 172, 173, 179, 181, 206, 207, 208, 226, 233, 260, 272, 282, 288, 329, 332, 336, 338, 380, 384, 386, 386, 406, 406, 535, 539, 546, 546, 572, 573, 577, 578, 580, 580, 722, 722, 1017, 1021, 1087, 1087, 1091, 1091, 1091, 1091, 1146, 1149, 1184, 1184, 1273, 1275], "ζ = 1/2": [-82, -82, -23, -23, 17, 17, 100, 100, 101, 101, 173, 173, 174, 174, 194, 194, 207, 207, 229, 229, 268, 268, 283, 283, 332, 332, 335, 335, 382, 382, 386, 386, 406, 406, 537, 537, 546, 546, 573, 573, 578, 578, 579, 579, 722, 722, 1019, 1019, 1087, 1087, 1091, 1091, 1091, 1091, 1147, 1147, 1184, 1184, 1274, 1274]}, "(0, ζ, 0)": {"ζ = 0": [-36, 0, 0, 0, 21, 26, 30, 40, 72, 79, 111, 119, 145, 160, 191, 198, 230, 243, 244, 250, 256, 273, 293, 298, 307, 355, 362, 367, 375, 377, 380, 383, 385, 393, 509, 539, 548, 558, 561, 563, 565, 585, 592, 594, 715, 726, 992, 1007, 1087, 1088, 1089, 1090, 1090, 1098, 1143, 1173, 1177, 1184, 1277, 1285], "ζ = 1/4*": [-36, -32, -32, 13, 37, 38, 50, 63, 76, 92, 108, 129, 153, 169, 186, 211, 215, 231, 235, 249, 256, 283, 294, 306, 318, 346, 346, 354, 379, 379, 383, 384, 385, 389, 514, 535, 557, 559, 561, 562, 564, 586, 587, 592, 717, 725, 995, 1005, 1087, 1088, 1090, 1090, 1090, 1096, 1145, 1163, 1182, 1184, 1279, 1285], "ζ = 11/24*": [-56, -54, -23, -18, 47, 50, 62, 67, 79, 88, 155, 159, 164, 173, 178, 184, 196, 205, 253, 254, 271, 282, 298, 305, 327, 332, 334, 341, 382, 383, 383, 383, 386, 386, 523, 526, 560, 561, 561, 562, 572, 577, 589, 590, 721, 722, 1000, 1002, 1088, 1088, 1090, 1090, 1092, 1093, 1151, 1154, 1184, 1184, 1281, 1282], "ζ = 1/2": [-56, -56, -20, -20, 48, 48, 65, 65, 84, 84, 159, 159, 170, 170, 178, 178, 200, 200, 254, 254, 277, 277, 301, 301, 330, 330, 338, 338, 382, 382, 383, 383, 386, 386, 524, 524, 560, 560, 561, 561, 575, 575, 589, 589, 722, 722, 1001, 1001, 1088, 1088, 1090, 1090, 1093, 1093, 1152, 1152, 1184, 1184, 1282, 1282]}, "(0, 0, ζ)": {"ζ = 0": [-36, 0, 0, 0, 21, 26, 30, 40, 73, 79, 111, 117, 145, 160, 191, 198, 230, 243, 244, 250, 267, 274, 293, 298, 307, 355, 362, 367, 375, 377, 380, 385, 388, 390, 509, 517, 548, 558, 561, 563, 564, 585, 592, 594, 715, 726, 992, 993, 1088, 1089, 1090, 1090, 1093, 1098, 1143, 1173, 1181, 1184, 1278, 1285], "ζ = 1/4*": [-69, -10, 33, 53, 67, 73, 83, 101, 122, 125, 140, 150, 167, 170, 200, 201, 215, 240, 240, 251, 259, 270, 271, 305, 322, 338, 342, 359, 372, 375, 375, 380, 386, 390, 501, 509, 554, 555, 565, 567, 575, 588, 590, 597, 718, 724, 995, 995, 1087, 1091, 1093, 1093, 1093, 1096, 1142, 1161, 1179, 1181, 1287, 1288], "ζ = 1/3*": [-73, -31, 35, 61, 68, 100, 101, 112, 135, 136, 155, 176, 186, 187, 188, 206, 218, 226, 234, 251, 255, 264, 270, 309, 320, 330, 335, 356, 370, 370, 371, 377, 389, 392, 498, 505, 556, 558, 566, 568, 580, 589, 589, 597, 719, 723, 996, 996, 1087, 1092, 1093, 1093, 1094, 1096, 1143, 1155, 1178, 1180, 1289, 1292], "ζ = 1/2": [-61, -61, 46, 46, 91, 91, 129, 129, 155, 155, 172, 172, 188, 188, 218, 218, 221, 221, 224, 224, 268, 268, 277, 277, 321, 321, 345, 345, 364, 364, 372, 372, 393, 393, 498, 498, 560, 560, 568, 568, 586, 586, 592, 592, 721, 721, 997, 997, 1090, 1090, 1094, 1094, 1095, 1095, 1146, 1146, 1177, 1177, 1294, 1294]}}, "density_of_states": {"bin_width_cm-1": 100, "percent_of_modes": [6, 14, 14, 17, 1, 16, 0, 3, 0, 1, 12, 7, 3], "percent_imaginary": 5.0}, "mean_frequency_cm-1": null, "zero_point_energy_meV_per_atom": null, "vibrational_entropy_J_per_K_mol_atoms": null, "isochoric_heat_capacity_J_per_K_mol_atoms": null}, "ground_state": {"method": "r²SCAN", "program": "our DFT code", "energy_above_hull_meV_per_atom": 19, "magnetic_order": "none"}, "notes_on_the_results": {"notes": ["There are imaginary modes at 8 of the 8 wavevectors that were calculated. The lowest calculated mode is 82i cm⁻¹ at q = (1/2, 0, 0). It has 96% of its kinetic energy on O. O moves furthest. So the crystal would distort at 0 K, unless zero-point motion prevents it. Heat can make such a structure stable, which harmonic phonons can't show.", "The optical frequencies at Γ are without the shift of the longitudinal modes, which takes none above the highest.", "The sums over the modes don't count as values, since they need every mode to be real. With every imaginary mode, which is 5.0% of all, taken as a real one of the same size, the sums over the zone give a mean frequency of 506 cm⁻¹, a zero-point energy of 94.1 meV per atom, and at 298 K an entropy of 18.3 and a heat capacity of 16.1 J/(K·mol of atoms). The lowest gap in the spectrum runs from 406 to 497 cm⁻¹.", "The remaining notes are on the crystal's structure and ground state.", "Its volume ends 6% larger than in the measured structure from which it began, which is beyond the usual error.", "The crystal lies 19 meV per atom above another structure of this formula, one built by analogy with a form of HfP₂O₇, in space group P2_1/c."]}, "run_times": {"this_property": ["Our DFT code, r²SCAN single point (20 atoms, 64 k-points): 19 s on 4 vCPUs (AMD EPYC).", "Our DFT code, r²SCAN single point, 82 runs: from 8 s (20 atoms, 64 k-points) to 42 s (40 atoms, 32 k-points) on 16 vCPUs, summing to 26 min.", "Our DFT code, r²SCAN DFPT permittivity and Born charges with their ground state (20 atoms, 36 k-points, further k-points of its own for the field's response): 10 s on 16 vCPUs (AMD EPYC).", "phonopy, phonon spectrum and thermal properties from given force constants (20 atoms): 8 s on 4 vCPUs (Intel Xeon).", "phonopy, phonon density of states from given force constants (20 atoms): 2 s on 4 vCPUs (Intel Xeon).", "phonopy, phonon dispersion from given force constants (20 atoms): 2 s on 4 vCPUs (Intel Xeon).", "Together these used 6.9 vCPU-hours."]}}